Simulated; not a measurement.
{"subject": "Diffusion of one Ru adatom on Pd(111)", "series": ["Adatoms on Pd(111), in which the adatom changes", "Ru adatoms on metals' close-packed faces, in which the substrate's metal changes"], "substrate": "The cell has Pd₆₄ and one adatom, in 10.96 × 10.96 Å at 60°, and is 22.1 Å high. It was cut from the fcc crystal (a = 3.875 Å in PBEsol), with close-packed rows along x, and its lowest 32 atoms are held. The clean slab was relaxed in each semilocal method, also from one random shake, which found nothing lower by over 0.02 eV. No other reconstruction was tried, whatever the real face does.", "method": {"PBEsol": "Plane-wave PAW in the DFT code, with a cutoff of 420 eV (the middle of a smooth one), 3 × 3 k-points centred on Γ, Gaussian smearing of 0.15 eV extrapolated to zero, and a dipole correction. Spin is collinear, with a free moment. Each site and saddle is converged to 0.03 eV/Å on DFT's own forces, and each saddle's DFT curvature along its path is negative or nearly zero, unless a doubt says otherwise. Forces had an SCF tolerance of 1e-6 eV an atom, which is looser than the default. Each energy had the default, and the program's search for lower electronic states. In a magnetic slab that search keeps the order of the slab's moments.", "r²SCAN+rVV10": "Converged in the same way at its own lattice constant (+0.4%), with a cutoff of 450 eV. Its points began at PBEsol's, and it had no search of its own for other sites or paths.", "RPBE": "Converged in the same way at its own lattice constant (+2.7%), with a cutoff of 420 eV. Its points began at PBEsol's, and it had no search of its own for other sites or paths.", "search": "The learned potential PET-MAD-S v1.6.0 and then PET-OMat-S v1.0.0, corrected to this case's 10 PBEsol points, proposed the structures. From 6 unlike places it found 2 sites and traced 1 path between sites, and 4 exchanges with one surface atom, of which DFT followed the lowest if it came within about 0.6 eV of the hops. Every energy here is DFT's, but which sites a saddle joins, and the stability of each point in other directions, rest on that corrected potential. An exchange that DFT didn't follow can still end far below the adatom's lowest site.", "left_out": "The energies have no zero-point or thermal part, and no spin–orbit coupling. The cell is neutral, and the surface has no defects but those named."}, "known_errors": ["Against 87 measured barriers on flat faces, mostly of metals, r²SCAN+rVV10's median error is 26% (0.08 eV), more often too high than too low, which misses our mark of 20%. Between cases that share an adatom or a substrate and differ by over 0.1 eV, it has the right order in 169 of 186 pairs, with a mean error of 47% of the mean difference. The measurements have errors too, and those of different laboratories sometimes differ severalfold. On the 67 that all three have, the median errors are 25% in r²SCAN+rVV10, 26% in PBEsol and 19% in RPBE.", "Against 26 measured adsorption energies of metal atoms, nearly all on metals, r²SCAN+rVV10's median error is 26% (0.53 eV; always guessing the measured median gives 15%), and it binds too strongly in 21. That misses our mark of 10%.", "A harder search from other starts, begun on another potential, was made for 24 random cases of this sort. It changed none of 31 barriers by over 0.03 eV, and 2 more had a value in only one of the searches. Rearranged structures are only met by chance, and it met one over 0.1 eV below the usual search's lowest in 1 of those cases. In one its lowest site was 1.6 eV (20%) higher.", "In 15 random cases on flat metals, two more layers with a finer k-mesh and more vacuum changed barriers by a mean of 0.01 eV (2% of their mean size) and at most 0.03 eV, and adsorption energies by a mean of 0.04 eV (1% or less of their mean size) and at most 0.14 eV. In 1 case the larger cell gave no barrier. In one more the two cells' lowest sites were unlike structures, 2.8 eV apart.", "In 11 random cases on flat metals, a wider cell changed barriers by a mean of 0.01 eV (3% of their mean size) and at most 0.07 eV, and adsorption energies by a mean of 0.04 eV (1% of their mean size) and at most 0.11 eV. In one more the two cells' lowest sites were unlike structures, 1.1 eV apart."], "meanings": "An adsorption energy is from the clean slab and the free atom, and is negative where the atom binds. A barrier for hopping is the highest saddle on the lowest route that was found from the adatom's lowest site to a copy of it, less that site's energy. A structure counts as rearranged, and not as a site, if an atom of the slab has left its place, or if the adatom lies over 2 Å below where it would touch the slab from above (by covalent radii).", "doubts": ["Some of these results are doubtful; see the notes after them."], "energies_eV": {"barrier for hopping, in the easiest direction": {"PBEsol": 0.098, "r²SCAN+rVV10": 0.112, "RPBE": 0.11}, "adsorption energy": {"PBEsol": -4.787, "r²SCAN+rVV10": -4.27, "RPBE": -3.524}}, "agreement_between_methods": ["The barrier for hopping spans 0.014 eV among these 3 methods, or 13% of their mean size.", "The adsorption energy spans 1.263 eV among these 3 methods, or 30% of their mean size.", "They agree on the sign of each energy that more than one of them gives."], "rates_per_second": {"about": "At 25, 100, 250 and 400 °C, for crossing one copy of that saddle from the site that its barrier counts from, by transition-state theory with no tunnelling or recrossing. Every method takes PBEsol's prefactors, which treat the adatom alone, on a held slab, as a quantum harmonic oscillator. The prefactors haven't been checked against measurements, and an error of 0.1 eV in a barrier changes a rate 49-fold at 25 °C and 5.6-fold at 400 °C.", "hopping, in the easiest direction": {"prefactor": "2.4e12, 2.4e12, 2.4e12, 2.4e12 (from vibrations of 3.2, 3.2 and 5.5 THz at the site, and 4.4 and 5.5 THz across the saddle)", "note": "The barrier is under 3 kT from 250 °C in PBEsol, r²SCAN+rVV10 and RPBE. The motion is then no longer by separate hops, and the rate is only a scale.", "PBEsol": "5.4e10, 1.2e11, 2.8e11, 4.5e11", "r²SCAN+rVV10": "3.1e10, 7.5e10, 2.0e11, 3.5e11", "RPBE": "3.4e10, 8.0e10, 2.1e11, 3.7e11", "fastest_over_slowest": "1.7, 1.5, 1.4, 1.3"}}, "routes_in_PBEsol": {"barrier for hopping, in the easiest direction": "Routes of this height span the whole plane. On the corrected potential one of them has 2 moves, of 1.6 and 1.6 Å, and advances by (2.7, 0.0) Å."}, "sites_and_saddles_in_PBEsol": {"lowest site": {"place": "an hcp hollow (above an atom of the second layer)", "nearest_neighbours_A": "3 Pd at 2.43", "height_over_the_clean_slab's_outermost_atom_A": 1.76, "most_displaced_atom_of_the_slab": "Pd, by 0.11 Å", "adatom's_Bader_charge_e": 0.35, "adatom's_Hirshfeld_moment_muB": 2.74, "cell's_moment_muB": 12.09, "change_in_the_work_function_eV": -0.53, "atoms_around_the_adatom_A": "Ru 0.00 0.00 0.00; Pd 1.47 0.84 -1.75; Pd -1.47 0.84 -1.75; Pd 0.00 -1.69 -1.75; Pd 0.00 3.16 -1.74; Pd 2.74 -1.59 -1.74; Pd -2.74 -1.59 -1.74; Pd 0.00 0.00 -3.97"}, "saddle of the hop": {"energy_over_the_lowest_site_eV": 0.098, "place": "a bridge", "nearest_neighbours_A": "2 Pd at 2.38, 1 Pd at 2.75, 1 Pd at 2.79", "height_over_the_clean_slab's_outermost_atom_A": 1.71, "most_displaced_atom_of_the_slab": "Pd, by 0.22 Å", "adatom's_Bader_charge_e": 0.34, "adatom's_Hirshfeld_moment_muB": 2.62, "cell's_moment_muB": 8.64, "change_in_the_work_function_eV": -0.51, "adatom's_rough_share_of_the_motion_along_the_path": 0.94, "atoms_around_the_adatom_A": "Ru 0.00 0.00 0.00; Pd 1.58 -0.03 -1.78; Pd -1.58 -0.03 -1.78; Pd 0.00 2.26 -1.58; Pd 0.00 -2.31 -1.57; Pd 0.00 -0.81 -3.92; Pd 2.77 2.37 -1.70; Pd -2.77 2.37 -1.70; Pd 2.77 -2.43 -1.70; Pd -2.77 -2.43 -1.70"}, "other site 1": {"energy_over_the_lowest_site_eV": 0.012, "place": "an fcc hollow (above no atom of the second layer)", "nearest_neighbours_A": "3 Pd at 2.42", "height_over_the_clean_slab's_outermost_atom_A": 1.74, "most_displaced_atom_of_the_slab": "Pd, by 0.13 Å", "adatom's_Bader_charge_e": 0.35, "adatom's_Hirshfeld_moment_muB": 2.58, "cell's_moment_muB": 7.89, "change_in_the_work_function_eV": -0.53, "atoms_around_the_adatom_A": "Ru 0.00 0.00 0.00; Pd 1.47 -0.86 -1.72; Pd -0.01 1.71 -1.72; Pd -1.49 -0.85 -1.72; Pd 2.73 1.58 -1.71; Pd -0.01 -3.16 -1.71; Pd -2.75 1.58 -1.71"}}, "clean_surface": {"work_function_eV": {"PBEsol": 5.4, "r²SCAN+rVV10": 5.29, "RPBE": 5.04}, "top_layer's_d_band_centre_from_the_Fermi_level_eV": {"PBEsol": {"Pd": -1.79}}, "largest_Hirshfeld_moment_of_an_atom_muB": {"PBEsol": 0.0, "r²SCAN+rVV10": 0.5, "RPBE": 0.41}}, "free_atom": {"moment_muB": {"PBEsol": 4.0, "r²SCAN+rVV10": 4.0, "RPBE": 4.0}}, "notes_on_the_results": {"doubts": ["The clean slab is magnetic in r²SCAN+rVV10 (up to 0.50 μB on an atom) and RPBE (up to 0.41 μB on an atom), but not in PBEsol. That magnetism may be an error of the functional, which its values then carry."]}, "run_times": ["r²SCAN+rVV10 relaxation of a bulk metal in the DFT code (1 atoms): 9 s on 8 vCPUs (AMD EPYC).", "r²SCAN+rVV10 relaxation of a clean slab (64 atoms): 696 s on 16 vCPUs (AMD EPYC).", "PBEsol relaxation of a bulk metal in the DFT code (1 atoms): 7 s on 8 vCPUs (AMD EPYC).", "PBEsol relaxation of a clean slab, 2 runs (64 atoms): 76 to 222 s each on 16 vCPUs (AMD EPYC).", "search for sites and paths on the learned potential PET-MAD-S v1.6.0 (65 atoms): 303 s on 8 vCPUs (AMD EPYC).", "PBEsol single points that steer the search in the DFT code, 2 runs (65 atoms): 147 to 156 s each on 16 vCPUs (AMD EPYC).", "search for sites and paths on the learned potential PET-OMat-S v1.0.0, corrected to the DFT points so far, 2 runs (65 atoms): 83 to 195 s each on 8 vCPUs (AMD EPYC).", "PBEsol points that settle a minimum, and its search for lower states, in the DFT code, 2 runs (65 atoms): 398 to 919 s each on 16 vCPUs (Intel Xeon).", "PBEsol points that settle a saddle, and its search for lower states, in the DFT code (65 atoms): 969 s on 16 vCPUs (Intel Xeon).", "PBEsol single point of a clean slab, with the search for lower states, in the DFT code (64 atoms): 229 s on 16 vCPUs (AMD EPYC).", "PBEsol states of a free atom in the DFT code (1 atoms): 14 s on 8 vCPUs (AMD EPYC).", "PBEsol single points for the adatom's vibrations in the DFT code, 2 runs (65 atoms): 502 to 618 s each on 16 vCPUs (Intel Xeon).", "r²SCAN+rVV10 single point of a clean slab, with the search for lower states, in the DFT code (64 atoms): 250 s on 16 vCPUs (AMD EPYC).", "r²SCAN+rVV10 states of a free atom in the DFT code (1 atoms): 40 s on 8 vCPUs (AMD EPYC).", "r²SCAN+rVV10 points that settle a saddle, and its search for lower states, in the DFT code (65 atoms): 820 s on 16 vCPUs (AMD EPYC).", "r²SCAN+rVV10 points that settle a minimum, and its search for lower states, in the DFT code, 2 runs (65 atoms): 647 to 1,090 s each on 16 vCPUs (AMD EPYC, Intel Xeon).", "RPBE relaxation of a bulk metal in the DFT code (1 atoms): 12 s on 8 vCPUs (AMD EPYC).", "RPBE relaxation of a clean slab, 2 runs (64 atoms): 30 to 203 s each on 16 vCPUs (AMD EPYC).", "RPBE single point of a clean slab, with the search for lower states, in the DFT code (64 atoms): 193 s on 16 vCPUs (AMD EPYC).", "RPBE states of a free atom in the DFT code (1 atoms): 16 s on 8 vCPUs (AMD EPYC).", "RPBE points that settle a saddle, and its search for lower states, in the DFT code (65 atoms): 829 s on 16 vCPUs (Intel Xeon).", "RPBE points that settle a minimum, and its search for lower states, in the DFT code, 2 runs (65 atoms): 390 to 467 s each on 16 vCPUs (AMD EPYC, Intel Xeon)."]}